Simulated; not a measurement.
{"formula": "TlCuIrBr6", "space_group": "C2", "property": "refractive index and optical absorption", "method": {"name": "r²SCAN+rVV10 by independent particles, moved to HSE06's gap, without excitons, local fields, phonons or spin–orbit coupling", "program": "dft", "known_error": "In our test on PbTe, whose gap spin–orbit coupling nearly closes, this method falsely made it a solar cell of 28% efficiency."}, "notes": ["Spin–orbit coupling, which is left out, may change the gap and this spectrum.", "The onsets share the error of HSE06's gap. In our tests on 44 magnetic insulators of 3d metals, HSE06 missed the measured gap, mostly an edge of absorption, by 0.7 eV on average, and was usually too wide.", "Coordinates of k are in the reciprocal axes of the conventional cell.", "The remaining notes are on the crystal's structure and ground state.", "r²SCAN binds monovalent Cu in halides too weakly against divalent Cu and the metal, by 0.3 to 0.5 eV for each Cu atom in our tests against measurement. So it makes the real CuCl, CuBr and CuI unstable, and halides with less Cu too stable.", "Without a U, the gap in r²SCAN+rVV10 of a compound with moments on an open d shell can be several times too narrow.", "With spin–orbit coupling a gap in r²SCAN+rVV10 is usually too narrow, so it needn't be nearer the real one than the gap without.", "r²SCAN+rVV10 can choose the wrong magnetic order, or give one to a crystal that really has none."], "caution": "Some of these results are doubtful; see the notes after them.", "values": {"refractive_index_at_long_wavelengths": 2.5, "electronic_permittivity": 6.25, "refractive_index_at_589_nm": 1.96, "refractive_index_at_589_nm_by_polarisation": {"at 22° from a": 1.87, "along b": 1.96, "at 20° from c": 2.12}, "birefringence_at_long_wavelengths": 0.259, "birefringence_at_589_nm": 0.258, "abbe_number": null, "onset_of_direct_absorption_at_1_per_μm_eV": 1.3, "onset_above_band_gap_eV": 0.07, "onset_of_direct_absorption_at_10_per_μm_eV": 1.32, "direct_absorption_at_589_nm_per_μm": 12, "efficiency_of_an_ideal_solar_cell_0.5_μm_thick_by_direct_absorption_percent": 30.3}, "structure": {"cell": {"a": 6.718, "b": 11.066, "c": 7.152, "beta": 92.13}, "sites": [["Tl", "2a", 0, 0, 0], ["Cu", "2b", 0, 0.6764, 0.5], ["Ir", "2b", 0, 0.3422, 0.5], ["Br", "4c", 0.1327, 0.5107, 0.7017], ["Br", "4c", 0.1637, 0.1936, 0.7161], ["Br", "4c", 0.1929, 0.8316, 0.6811]], "relaxed_in": "r²SCAN+rVV10", "starting_structure": "a calculated one from the Alexandria database"}, "ground_state": {"method": "r²SCAN+rVV10", "program": "dft", "energy_above_hull_meV_per_atom": 59, "magnetic_order": "ferromagnetic", "kind_of_order_is_decided_in_this_method": false}, "notes_on_the_results": {"notes": ["Spin–orbit coupling takes much of r²SCAN+rVV10's gap, so this spectrum, which lacks it, may be far from the real one.", "Every transition is moved up by 1.02 eV, which makes the least direct gap 1.30 eV, as in HSE06. The band gap in HSE06 is 1.22 eV, and without phonons nothing is absorbed between the two.", "The transition across r²SCAN+rVV10's least direct gap, at a point near k = (0.31, 0.57, −0.23), is weak: its Kane energy 2|p|²/m is 0.05 eV, as a mean over polarisations. No transition at that point up to 3.0 eV higher has a mean Kane energy of 1 eV. But absorption is strong just above that gap, so the transition across the least direct gap doesn't describe the edge.", "Up to 8 eV, the mean ε₂, smoothed by 0.1 eV, has 5 peaks, of which the lowest in energy and the most prominent are 5.3 at 1.4 eV, 2.9 at 3.4 eV, 5.5 at 5.6 eV and 5.6 at 6.9 eV.", "Light of 589 nm lies above the direct gap, so the index there is the real part of a complex one, which we haven't tested and which can change fast with the wavelength. The mean index rises by 0.4913 from 656 to 486 nm, for an Abbe number of 1.9, which doesn't count, since the crystal absorbs at or near those wavelengths.", "Sunlight (AM1.5G) offers 38.9 mA/cm² above the band gap of 1.22 eV, of which a film 500 nm thick on a mirror, with no reflection at its front, absorbs 35.6 by direct transitions. With only the radiative loss of a perfect absorber with that gap, a film's efficiency would be 30.3%. That is as uncertain as the absorption near the edge.", "The shift exceeds the gap that it corrects, so the strength of the absorption near the edge is uncertain. Where that absorption is strong, the index is uncertain too, even at long wavelengths. In a magnet one shift for all transitions is crude, and those within an ion's own shell, which colour many such crystals, are missing. With Tl, spin–orbit coupling could lower the edge by anything from almost nothing to about 1.2 eV, and no value from this spectrum is corrected for that. If p, d or f levels of Tl and Ir form a band edge, spin–orbit coupling mixes them, which can brighten a weak or forbidden transition, though not one that parity forbids.", "The remaining notes are on the crystal's structure and ground state.", "The crystal's relaxation began in space group P312 with 9 atoms in the primitive cell, and didn't keep that symmetry.", "The magnetic order is undecided, since the lowest states are too close to rank with confidence."]}, "run_times": {"this_property": ["HSE06 single point with band energies (9 atoms, 32 k-points, bands at 5 k-points, spin-polarised): 37 s on 16 vCPUs (Intel Xeon).", "r²SCAN+rVV10 single point with independent-particle optics (9 atoms, 144 k-points, 36-point k-mesh for the optics, 99 bands, k·p interpolation between the k-points, spin-polarised): 56 s on 16 vCPUs (Intel Xeon).", "r²SCAN+rVV10 single point with independent-particle optics (9 atoms, 144 k-points, 1 k-point for the optics, 18 empty bands, spin-polarised): 89 s on 16 vCPUs (Intel Xeon).", "Together these used 49 vCPU-minutes."]}}